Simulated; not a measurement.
{"formula": "LaSc3Al4", "space_group": "Pmma", "property": "relaxed structure and formation energy", "method": {"name": "r²SCAN", "program": "dft", "known_error": "On alloys and other crystals with few anions or none in our tests, it missed measured formation enthalpies by 0.05 eV per atom and volumes by 1.5% on average. Its competing phases and elements may have used any of our builds. Put on one zero, their energies agreed within 0.13 meV per atom in nine of ten, but about one magnetic run in fifty ended in another state."}, "notes": ["A learned potential took the relaxation's first steps, and DFT finished it. No distortion of lower symmetry was looked for, except any that an order of spins or orbitals brings, so the crystal may be unstable against one.", "The hull is built from a list of measured and predicted phases of these elements, in the same method. Most of those were relaxed by a learned potential and then loosely by DFT, which in a few left the potential's cell as it was.", "In our tests the cohesive energies of 22 transition metals missed by 0.4 eV per atom on average, and a compound carries its elements' errors in proportion.", "The states at the Fermi level are averaged over about 0.1 eV.", "A label such as Sc1 counts that element's sites, in the structure's order.", "The formation energy is relative to double hcp La, hcp Sc (ferromagnetic in r²SCAN, unlike the real metal; the moments lower that metal by about 40 meV per Sc atom) and fcc Al.", "Our list of phases has no other structure of this formula, so none was compared."], "values": {"formation_energy_eV_per_atom": -0.404, "energy_above_hull_meV_per_atom": 72, "cohesive_energy_eV_per_atom": 4.2, "band_gap_eV": 0.0, "states_at_fermi_level_per_eV_per_atom": 0.58, "unenhanced_sommerfeld_coefficient_mJ_per_K2_per_mol_of_atoms": 1.36, "density_g_per_cm3": 3.7, "volume_Å3_per_atom": 21.39, "magnetic_order": "none", "dimensions_of_bonding": 3, "is_polar": false, "nearest_neighbours_Å": {"Al–Al": 2.87, "Sc–Al": 2.95, "La–Al": 3.19}, "neighbours": {"La": "8 Al (4 at 3.19 and 4 at 3.22 Å) and 4 Sc (2 at 3.27 and 2 at 3.31 Å) [cuboctahedron]", "Sc1": "8 Al (4 at 2.95 and 4 at 2.99 Å), 2 Sc at 3.12 Å and 2 La at 3.31 Å [cuboctahedron]", "Sc2": "8 Al (2 at 3.00, 4 at 3.14 and 2 at 3.45 Å), 2 La at 3.27 Å and 2 Sc at 3.32 Å", "Sc3": "8 Al (4 at 2.95, 2 at 2.96 and 2 at 3.01 Å) and 4 Sc (2 at 3.12 and 2 at 3.32 Å) [anticuboctahedron]", "Al1": "3 Al (1 at 2.87 and 2 at 3.10 Å), 6 Sc (2 at 2.95, 2 at 2.99 and 2 at 3.14 Å) and 2 La at 3.22 Å", "Al2": "3 Al (1 at 2.87 and 2 at 3.10 Å), 6 Sc (5 at 2.95 to 3.01 and 1 at 3.45 Å) and 2 La at 3.19 Å"}, "lowest_mixture_of_other_formulas": [{"formula": "ScAl", "space_group": "Pbam", "share_of_atoms": 0.75, "formation_energy_eV_per_atom": -0.479, "structure_is_from": "OQMD"}, {"formula": "LaAl", "space_group": "Cmcm", "share_of_atoms": 0.25, "formation_energy_eV_per_atom": -0.466, "structure_is_from": "the Materials Project"}], "energy_above_that_mixture_meV_per_atom": 72}, "structure": {"cell": {"a": 9.884, "b": 6.617, "c": 5.234}, "sites": [["La", "2a", 0, 0, 0], ["Sc", "2b", 0, 0.5, 0], ["Sc", "2e", 0.25, 0, 0.4095], ["Sc", "2f", 0.25, 0.5, 0.3628], ["Al", "4h", 0, 0.2828, 0.5], ["Al", "4k", 0.25, 0.2832, 0.8566]], "relaxed_in": "r²SCAN", "before_relaxation": {"source": "a calculated one from the Alexandria database", "space_group": "Pmma", "cell": {"a": 9.899, "b": 6.641, "c": 5.21}, "sites": [["La", "2a", 0, 0, 0], ["Sc", "2b", 0, 0.5, 0], ["Sc", "2e", 0.25, 0, 0.4109], ["Sc", "2f", 0.25, 0.5, 0.3692], ["Al", "4h", 0, 0.2809, 0.5], ["Al", "4k", 0.25, 0.2798, 0.864]]}}, "notes_on_the_results": {"notes": ["No lower state came from starting with parallel or opposed spins."]}, "run_times": {"relaxation_and_ground_state": ["The learned potential PET-MAD, first guess at the structure, which DFT may not use (16 atoms): 14 s on 4 vCPUs (AMD EPYC).", "r²SCAN single point, 4 runs (16 atoms): from 19 s (108 k-points, light settings) to 31 s (36 k-points, spin-polarised) on 4 vCPUs (AMD EPYC), summing to 90 s.", "r²SCAN single point, 9 runs: from 9 s (16 atoms, 108 k-points, spin-polarised, light settings) to 28 s (32 atoms, 60 k-points, spin-polarised, light settings) on 16 vCPUs (AMD EPYC), summing to 2.7 min.", "r²SCAN relaxation (16 atoms, 120 k-points, 5 steps): 12 s on 16 vCPUs (AMD EPYC).", "r²SCAN single point with band energies (16 atoms, 120 k-points, bands at 150 k-points): 14 s on 16 vCPUs (AMD EPYC).", "Together these used 57 vCPU-minutes."]}}